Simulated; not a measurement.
{"formula": "Na4Hf2Ge3O12", "space_group": "R-3c", "property": "band gap", "method": {"name": "HSE06, without phonons or spin–orbit coupling, but for the values that name the coupling", "program": "dft", "known_error": "In our tests on crystals other than halides to which it gave 4 to 6 eV, HSE06 missed 14 measured band gaps by 0.4 eV on average, nearly always too narrow, and 28 edges of absorption by as much, either way."}, "notes": ["The change that spin–orbit coupling makes to the gap is from HSE06 made self-consistent with it."], "structure": {"cell": {"a": 9.455, "c": 22.271}, "sites": [["Na", "6b", 0, 0, 0], ["Na", "18e", 0.3788, 0, 0.25], ["Hf", "12c", 0, 0, 0.1435], ["Ge", "18e", 0.7054, 0, 0.25], ["O", "36f", 0.019, 0.1784, 0.4188], ["O", "36f", 0.0162, 0.1965, 0.6863]], "relaxed_in": "r²SCAN", "starting_structure": "a measured one from the Crystallography Open Database"}, "values": {"band_gap_eV": 5.53, "gap_type": "direct", "valence_top_at": "Γ", "conduction_bottom_at": "Γ", "least_direct_gap_eV": 5.53, "band_gap_with_spin_orbit_eV": 5.53, "least_direct_gap_with_spin_orbit_eV": 5.53}, "ground_state": {"method": "r²SCAN", "program": "dft", "energy_above_hull_meV_per_atom": 9, "band_gap_eV": 4.44, "band_gap_with_spin_orbit_eV": 4.44, "magnetic_order": "none"}, "run_times": {"this_property": ["HSE06 single point, 2 runs (42 atoms): 17 s (2×2×2 k-mesh) and 19 s (9 k-points) on 16 vCPUs (AMD EPYC).", "HSE06+SOC single point (42 atoms, 9 k-points): 85 s on 32 vCPUs (AMD EPYC).", "Together these used 55 vCPU-minutes."]}}